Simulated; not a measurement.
{"formula": "Ti3VGa2C2", "space_group": "P3m1", "property": "orbital make-up of the electronic states", "method": {"name": "r²SCAN, with Löwdin's projections of the states", "program": "our DFT code", "known_error": "In our tests on 61 crystals, our DFT code and VASP agreed within 0.05 eV on a centre and 1 point on a share nine times in ten, but another choice of orbitals often changes a share by 10 to 60% of itself, and typically moves a centre by 0.1 eV, or by 0.3 for an early metal's d and 0.7 for a metal's p."}, "notes": ["Our DFT code projects the states on free atoms' orbitals, made orthogonal by Löwdin's method, and our own script averages over energy, so counts and shares are approximate.", "A shell's centre is the mean energy of the middle 80% of its filled states, over all its element's atoms, and its marks are the means around their 10% and 90% points. Its count includes its share of the bonds, so a formally empty shell has one too.", "Energies are from the Fermi level, and states are counted down to −17 eV. A shell may have gaps between its marks, so its centre is a mean and needn't be a level. Weight in a distant band can pull a mark far out, and the centre too.", "Densities of states are of both spins, and are converged to about 5%, except beside narrow peaks and in dips. Those at the Fermi level are averaged over about 0.1 eV, so beside a steep edge they take in its tail.", "The rest of the states lies in shells that aren't named, such as most elements' outer s, or in no orbital, as between the atoms. Most metals' empty p shells aren't projected on, so their neighbours' counts and shares take in part of that weight."], "values": {"filled_shells": {"Ti 3d": {"electrons_per_atom": 2.8, "centre_eV": -2.39, "lower_mark_eV": -6.6, "upper_mark_eV": -0.5}, "V 3d": {"electrons_per_atom": 3.8, "centre_eV": -2.44, "lower_mark_eV": -6.1, "upper_mark_eV": -0.4}, "Ga 4s": {"electrons_per_atom": 1.2, "centre_eV": -6.03, "lower_mark_eV": -8.8, "upper_mark_eV": -2.6}, "Ga 4p": {"electrons_per_atom": 2.3, "centre_eV": -2.75, "lower_mark_eV": null, "upper_mark_eV": -0.9}, "C 2p": {"electrons_per_atom": 3.3, "centre_eV": -3.78, "lower_mark_eV": -5.2, "upper_mark_eV": -2.4}}, "states_at_the_fermi_level_per_eV_per_atom": 0.43, "mean_states_per_eV_per_atom_in_ranges_from_the_fermi_level": {"−1.5 to 0 eV": 0.55, "−0.3 to 0 eV": 0.4, "0 to 0.3 eV": 0.44, "0 to 1.5 eV": 0.57}, "shares_at_the_fermi_level_percent": {"Ti 3d": 52, "V 3d": 36, "Ga 4p": 6, "C 2p": 1, "Ga 4s": 1, "the rest": 4}, "states_at_the_fermi_level_per_eV_per_atom_of_its_element": {"Ti 3d": 0.6, "V 3d": 1.25, "Ga 4s": 0.016, "Ga 4p": 0.11, "C 2p": 0.022}}, "structure": {"cell": {"a": 3.027, "c": 13.21}, "sites": [["Ti", "1a", 0, 0, 0], ["Ti", "1a", 0, 0, 0.333], ["Ti", "1b", "1/3", "2/3", 0.5079], ["V", "1b", "1/3", "2/3", 0.8315], ["Ga", "1a", 0, 0, 0.6735], ["Ga", "1b", "1/3", "2/3", 0.1665], ["C", "1c", "2/3", "1/3", 0.42], ["C", "1c", "2/3", "1/3", 0.9117]], "relaxed_in": "r²SCAN", "starting_structure": "a calculated one from the Open Quantum Materials Database"}, "ground_state": {"method": "r²SCAN", "program": "our DFT code", "energy_above_hull_meV_per_atom": 6, "magnetic_order": "none"}, "notes_on_the_results": {"notes": ["Part of Ga 4p lies far down, among the s bands, which pull its lower mark down to −7.3 eV, so that isn't given as a value.", "Within 1.5 eV of the Fermi level the density of states, per eV and atom and averaged over about 0.1 eV, is highest (0.90) at the upper end of that range. Within 1.5 eV of the Fermi level it is lowest (0.37) at −0.30 eV."]}, "run_times": {"this_property": ["Our DFT code, r²SCAN single point with density of states (8 atoms, 507 k-points, 3,125-point k-mesh for the density of states): 19 s on 16 vCPUs (AMD EPYC)."]}}